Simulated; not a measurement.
{"formula": "VCr2Ru5", "space_group": "Fmm2", "property": "plasma frequency and Fermi velocity", "method": {"name": "r²SCAN", "program": "The DFT code and BoltzTraP2 26.3.1", "known_error": "In our tests on 28 metals, its plasma frequencies missed the measured ones by 13% in the median and were mostly too high, most of all in the magnets Fe and FeSn, at 1.7 and 2.6 times the measured."}, "notes": ["BoltzTraP2 interpolated the bands from 3978 irreducible k-points. The sums over the Fermi surface are at 300 K, without spin–orbit coupling. The plasma frequency is Drude's, unscreened. All electrons are taken to have one mean free path λ, which isn't calculated. Correlations that make electrons heavier are left out.", "These are the figures of the magnetic order that is given, and can change much with that order.", "The remaining notes are on the crystal's structure and ground state.", "r²SCAN puts the magnetic metals Cr, Fe and Co too low in energy beside many of their compounds, so one that has been made can seem unstable, most of all where that element is among its competing phases.", "r²SCAN can give a metal moments that are too large, or that the real one lacks, and can choose the wrong order."], "values": {"plasma_frequency_eV": 4.17, "rms_fermi_velocity_1e5_m_per_s": 3.15, "resistivity_times_mean_free_path_1e-16_ohm_m2": 9.86, "lowest_plasma_frequency_eV": 3.63, "highest_plasma_frequency_eV": 4.52, "resistivity_times_mean_free_path_along_best_axis_1e-16_ohm_m2": 8.51, "resistivity_times_mean_free_path_along_worst_axis_1e-16_ohm_m2": 12.5}, "structure": {"cell": {"a": 5.424, "b": 8.557, "c": 9.191}, "sites": [["V", "4a", 0, 0, 0], ["Cr", "8c", 0, 0.2441, 0.32], ["Ru", "4a", 0, 0, 0.4909], ["Ru", "8b", 0.25, 0.25, 0.0688], ["Ru", "8d", 0.2458, 0, 0.749]], "relaxed_in": "r²SCAN", "starting_structure": "a calculated one from the Alexandria database"}, "ground_state": {"method": "r²SCAN", "program": "dft", "energy_above_hull_meV_per_atom": 86, "magnetic_order": "antiferromagnetic"}, "notes_on_the_results": {"notes": ["The plasma frequency is 4.52 eV along a, 4.30 along c and 3.63 along b, with a root mean square of 4.17. On their own k-mesh, these sums have 0.89 states per eV and atom at the Fermi level.", "The resistivity times λ is 8.51 × 10⁻¹⁶ Ω m² along a, 9.34 along c and 12.5 along b, with a harmonic mean of 9.86."]}, "run_times": {"this_property": ["r²SCAN single point with band energies, 14 runs (8 atoms, 864 k-points, spin-polarised): from 24 s (bands at 205 k-points) to 47 s (bands at 663 k-points) on 16 vCPUs (AMD EPYC), summing to 8.7 min.", "BoltzTraP2, band interpolation and Boltzmann transport, 3 runs (8 atoms, 16 bands): from 7 s (205 irreducible k-points) to 15 s (1,403 irreducible k-points) on 4 vCPUs (AMD EPYC), summing to 30 s.", "BoltzTraP2, band interpolation and Boltzmann transport (8 atoms, 16 bands, 3,978 irreducible k-points): 42 s on 32 vCPUs (Intel Xeon).", "Together these used 2.7 vCPU-hours."]}}